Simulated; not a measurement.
{"formula": "BiTeI", "space_group": "P3m1", "property": "the electronic and static permittivities, Born charges and optical vibrations at Γ", "method": {"name": "the dielectric response, starting from the crystal as relaxed in r²SCAN", "program": "our DFT code", "run_in": "r²SCAN", "as_run": ["Our DFT code calculated the response to a field and the vibrations at Γ by perturbation theory in r²SCAN, for the relaxed crystal. The k-mesh may be coarse for the vibrations. It wasn't refined further, since a small error in their forces would change the static permittivity by under 4%."], "by_quantity": ["birefringence: r²SCAN, of the electrons alone, at long wavelengths; in size", "refractive index: r²SCAN, of the electrons alone, at long wavelengths"], "in_general": "Perturbation theory gives the electronic permittivity and, except in most magnets, the Born charges. Where it can't take the ground state's functional, another stands in. Harmonic vibrations give the ions' part. Against measurements, r²SCAN's electronic permittivity was typically 5% off (HSE06's 2%), at worst 31% high or 66% low, and the top frequency 3%. Across 120 crystals, r²SCAN's static permittivity was typically 4% off below 20, and 21% above. Our DFT code gives the electrons' response and force constants. A repeat uses VASP. Our own scripts take slopes where runs give only forces or Berry phases, impose symmetry and sum rules, find the modes, and apply Gonze and Lee's formulas.", "caveats": ["It is sometimes given in P3, a subgroup of this structure's P3m1."]}, "notes": ["Our DFT code calculated the response to a field and the vibrations at Γ by perturbation theory in r²SCAN, for the relaxed crystal. The k-mesh may be coarse for the vibrations. It wasn't refined further, since a small error in their forces would change the static permittivity by under 4%."], "values": {"electronic_permittivity": 9.43, "static_permittivity": 24.9, "refractive_index": 3.071, "birefringence": 0.904, "lowest_optical_vibration_at_Γ_in_cm⁻¹": 58, "highest_vibration_at_Γ_without_the_longitudinal_shift_in_cm⁻¹": 150, "highest_vibration_at_Γ_with_the_longitudinal_shift_in_cm⁻¹": 153}, "structure": {"cell": {"a": 4.397, "c": 7.27}, "sites": [["Bi", "1a", 0, 0, 0], ["Te", "1b", "1/3", "2/3", 0.2325], ["I", "1c", "2/3", "1/3", 0.7124]], "relaxed_in": "r²SCAN", "starting_structure": "a calculated one from the Materials Project"}, "notes_on_the_results": {"notes": ["Electronic permittivity ε∞, with the ions held: 11.17 in the plane of a and b and 5.95 along c, with a mean of 9.43. Well below the gap and above the vibrations, the mean gives a refractive index of 3.071, and the birefringence is 0.904, with the lower index for a field along c.", "Born charges in e, as means over directions: Bi +4.15 (principal values +1.49, +5.47 and +5.47), Te −1.91 (principal values −2.79, −2.79 and −0.14), I −2.23 (principal values −2.68, −2.68 and −1.35). For a shift and a field along c they are +1.49, −0.14 and −1.35.", "Static permittivity, with the ions free and the cell held: 34.0 in the plane of a and b and 6.76 along c, with a mean of 24.9. Of the 15.5 that the ions add to the mean, 12.9 comes from the vibration at 58 cm⁻¹ (kinetic energy 65% I and 34% Bi) and 2.38 from that at 107 cm⁻¹ (72% Te and 20% Bi). The polar vibrations' mean frequency, weighted by what each adds and taken over inverse squares, is 62 cm⁻¹.", "Optical vibrations at Γ, without the longitudinal shift, in cm⁻¹: 58* (×2), 98*, 107* (×2), 150*. Those marked * are infrared-active. The lowest one's kinetic energy is 65% I and 34% Bi, and the highest one's 50% Te and 47% Bi. With the field that a long polar wave brings, the highest frequency in any direction is 153 cm⁻¹."]}, "run_times": {"this_calculation": ["Our DFT code, r²SCAN DFPT Γ-point phonons, permittivity and Born charges with their ground state (3 atoms, 144 k-points, 144-point k-mesh for the field's response in a reduced basis): 5.3 min on 4 vCPUs (Intel Xeon)."]}}